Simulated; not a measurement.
{"formula": "YCd4O(BO3)3", "space_group": "Cm", "property": "the gap and the moments in a hybrid functional", "method": {"name": "a hybrid functional, starting from the crystal as relaxed in r²SCAN", "program": "dft", "settings": {"hybrid": "PBE0"}, "run_in": "PBE0", "as_run": ["The DFT code calculated the crystal as relaxed in r²SCAN, with no atom moved, in PBE0, which has 25% exact exchange at every range, with the rest of exchange and correlation from PBE."], "in_general": "Bands and any moments are made self-consistent in the hybrid from the ground state's magnetic order, with atoms held and without spin–orbit coupling. The less a crystal screens, the more exact exchange it needs. In our tests against 125 nonmagnetic solids' measured gaps, HSE06 was mostly nearer where PBE0 gave under 5 eV, which averaged 0.5 too wide. PBE0 was nearer above. Beyond 6.5 eV both fell short. The DFT code gives the levels and the moments, and our own scripts find the band edges among them."}, "notes": ["The DFT code calculated the crystal as relaxed in r²SCAN, with no atom moved, in PBE0, which has 25% exact exchange at every range, with the rest of exchange and correlation from PBE."], "values": {"band_gap_by_PBE0_in_eV": 4.48}, "structure": {"cell": {"a": 7.924, "b": 15.726, "c": 3.491, "beta": 99.99}, "sites": [["Y", "2a", 0.0006, 0, -0.0041], ["Cd", "4b", 0.1401, 0.3882, 0.3351], ["Cd", "4b", 0.2615, 0.184, 0.6337], ["B", "2a", 0.3693, 0, 0.7062], ["B", "4b", 0.4513, 0.3039, 0.0868], ["O", "2a", 0.195, 0, 0.5832], ["O", "2a", 0.8236, 0, 0.4231], ["O", "4b", 0.0879, 0.1417, 0.0681], ["O", "4b", 0.2901, 0.324, 0.8919], ["O", "4b", 0.4556, 0.0763, 0.7671], ["O", "4b", 0.476, 0.2323, 0.3129]], "relaxed_in": "r²SCAN", "starting_structure": "a measured one from the Crystallography Open Database"}, "notes_on_the_results": {"notes": ["Band gap (PBE0): 4.48 eV, indirect, from the zone-boundary point k = (0, 1, 0) to Γ. The least direct gap is 4.63 eV, at Γ. r²SCAN's own gap is 2.66 eV, and its least direct gap is 2.81 eV. Here k is in the reciprocal axes of the conventional cell."]}, "run_times": {"this_calculation": ["PBE0 single point with band energies (18 atoms, 48 k-points, bands at 3 k-points): 55 s on 16 vCPUs (Intel Xeon)."]}}